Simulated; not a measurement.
{"material": "A free film of wurtzite (P6₃mc) AlN with (0001) faces, 6 layers of cations thick, in a 2×2 cell, at its crystal's own lattice, with 3 × (F⁻ added on the polarisation's positive face and H⁺ added on its negative one) in the cell", "series": ["A free film of wurtzite (P6₃mc) AlN with (0001) faces, 6 layers of cations thick, in a 2×2 cell, at its crystal's own lattice. What changes is what cancels the polarisation's bound charge.", "A free film of wurtzite (P6₃mc) AlN with (0001) faces, in a 2×2 cell, at its crystal's own lattice, with 3 × (F⁻ added on the polarisation's positive face and H⁺ added on its negative one) in the cell. What changes is the thickness.", "A free film of a compound in the phase wurtzite (P6₃mc) with (0001) faces, 6 layers of cations thick, in a 2×2 cell, at its crystal's own lattice, with 3 × (F⁻ added on the polarisation's positive face and H⁺ added on its negative one) in the cell. What changes is the compound.", "A free film of wurtzite (P6₃mc) AlN with (0001) faces, 6 layers of cations thick, in a 2×2 cell, at its crystal's own lattice, with n × (F⁻ added on the polarisation's positive face and H⁺ added on its negative one) in the cell. What changes is the number n."], "method": "Plane-wave PAW DFT in VASP 6.6.1, with static nuclei and a 600 eV cutoff, on a neutral periodic film of Al24N24F3H3 with 14 Å of vacuum and a dipole correction. It was cut from the crystal's r²SCAN+rVV10 structure (indexed on a cell of 3.102, 3.102 and 4.970 Å at 90.0°, 90.0° and 120.0°), with a face of 6.203 × 6.203 Å at 60.0°. Energies are on a 3×3 k-mesh. Levels are on a 2×2 one with Γ, which can miss a band's edge, and so are HSE06's energies, as differences from r²SCAN+rVV10's. One-shot HSE06 is HSE06's energy and levels on r²SCAN+rVV10's orbitals, without self-consistency. There is no vibrational energy, substrate or electrode. The learned potential PET-MAD, with an electrostatic term of ours, relaxed 858 arrangements of a face on 1 cut of the crystal, with the inside held, and then 26 whole films. It also relaxed 5 starts made from the forms that like films take at another thickness or strain, in a smaller cell or in a like compound. With steps from PET-MAD, r²SCAN+rVV10 relaxed 2 structures, and this is the lowest that keeps the phase. The others ended +0.03 eV from it. No larger cell was searched, and no other phase unless this film or a like one fell into it. Its cations were cut only as they can be in the face's smallest cell. Every atom was free, with no symmetry. The other functionals' values are single points on that structure and on its crystal's. By our own marks, a film keeps its phase if at most a twentieth of its middle layers' bonds break, as few are new, and as vectors they lie within 0.28 Å of the crystal's on average. A bond that moves by over 1.2 Å counts as broken.", "known_errors": ["We have no measured energy for this sort of ending.", "The crystals' ionisation energies in HSE06, one-shot or self-consistent, against 9 from photoemission on oxides and GaN: 7% off on average (our mark is 10%), and 3 are too large in size; the changes between them are 71% off (mark 50%), and 24 of 27 go the right way. This missed our marks.", "A search with twice the effort, from another seed, found a lower form, by over 0.02 J/m², in 3 of 34 films with an ending or moved ions that keep their phase. The largest gain was 0.09 J/m², or 8% of their mean surface energy.", "The records give the forms so found, but a film with no such start may have missed as much.", "With hydrogen on the faces, the levels depend on which of several nearly tied arrangements is lowest. In 33 of our first 94 watered films with several forms, those within 0.1 eV of each other differed by over 0.5 eV in the vacuum's step, and by up to 1.9 eV, or 30% of an ionisation energy.", "In PBEsol, Quantum ESPRESSO's energies for each area differ from VASP's by 1.1% on average, in 82 of our bare films.", "On average over the 39 of our bare AlN films that had both, one-shot HSE06 differs from self-consistent HSE06 by 0.2% in the energy for each area, +0.12 eV (+1.9%) in the ionisation energy and +0.01 eV (+0.3%) in the gap."], "doubts": ["Some of these results are doubtful; see the notes after them."], "thickness_at_the_crystal's_density_nm": 1.49, "r²SCAN+rVV10_phase": "Of the 48 bonds that its middle has as cut, it has broken 0, and it has made 0 new. As vectors they lie 0.03 Å from the crystal's. The coordination there is 4.0. So it keeps its phase.", "energies": {"about": "The film's energy over that of its crystal and the gases, for the area of its two faces, so it's their mean. The cell takes up 3 HF, as free molecules at 0 K.", "surface_energy_J_per_m2": {"r²SCAN+rVV10": 0.033, "r²SCAN": -0.104, "PBEsol": -0.027, "LDA": -0.086, "one-shot HSE06": -0.037, "HSE06": -0.042}, "the_compound's_usual_phase": "wurtzite (P6₃mc)", "the_film's_energy_over_that_phase's_crystal_and_the_gases_meV_per_cation": {"r²SCAN+rVV10": 5.7, "r²SCAN": -18.0, "PBEsol": -4.7, "LDA": -15.0, "one-shot HSE06": -6.5, "HSE06": -7.2}, "energy_of_the_change_from_the_bare_film_eV": {"for": "each pair of charges", "r²SCAN+rVV10": -5.505, "r²SCAN": -5.457, "PBEsol": -5.046, "LDA": -5.265, "methods_agree_on_the_sign": "yes"}}, "r²SCAN+rVV10_stress": {"about": "The film's stress beyond its crystal's, as the mean of its two faces. It's positive where a face would shrink, and x is along the cell's first axis.", "surface_stress_N_per_m": {"xx": 2.01, "yy": 0.29, "xy": 0.01}}, "r²SCAN+rVV10_polarisation": {"the_crystal's_bound_charge_by_formal_charges": "2.84 e on each face of the cell (136 μC/cm²), positive on the top", "opposite_charge_of_the_moved_ions_e": 3, "cations'_mean_shift_against_the_anions_along_x_y_and_the_normal_A": {"in_the_crystal": [0.0, 0.0, 0.588], "in_the_film's_middle": [0.0, 0.0, 0.616]}, "about_that_shift": "The film's is the crystal's, plus the mean change in each middle cation's offset from the centre of the 5 anions that are its nearest in the unstrained crystal.", "that_shift_in_the_middle_along_the_crystal's_as_percent_of_it": 105}, "levels_eV": {"the_top's_vacuum_over_the_bottom's": {"r²SCAN+rVV10": 5.37, "r²SCAN": 5.39, "PBEsol": 5.26, "LDA": 5.31, "HSE06": 5.53}, "about_the_edges": "Against the vacuum beside each face. The film's own edges are its last filled and first empty levels, wherever in the film they lie. The crystal's edges are those of the bulk, placed by the mean potential at the middle layers' cations, so they leave out surface states and confinement.", "the_film's_own_edges": {"r²SCAN+rVV10": {"top": {"ionisation_energy": 9.29, "electron_affinity": 6.16}, "bottom": {"ionisation_energy": 3.91, "electron_affinity": 0.79}, "gap": 3.12}, "one-shot HSE06": {"top": {"ionisation_energy": 9.92, "electron_affinity": 6.19}, "bottom": {"ionisation_energy": 4.54, "electron_affinity": 0.81}, "gap": 3.73}, "HSE06": {"top": {"ionisation_energy": 9.98, "electron_affinity": 6.32}, "bottom": {"ionisation_energy": 4.45, "electron_affinity": 0.8}, "gap": 3.65}}, "the_crystal's_edges": {"r²SCAN+rVV10": {"top": {"ionisation_energy": 9.64, "electron_affinity": 4.72}, "bottom": {"ionisation_energy": 4.26, "electron_affinity": -0.65}, "gap": 4.91}, "one-shot HSE06": {"top": {"ionisation_energy": 10.2, "electron_affinity": 4.6}, "bottom": {"ionisation_energy": 4.82, "electron_affinity": -0.78}, "gap": 5.6}, "HSE06": {"top": {"ionisation_energy": 10.26, "electron_affinity": 4.62}, "bottom": {"ionisation_energy": 4.73, "electron_affinity": -0.91}, "gap": 5.64}}}, "r²SCAN+rVV10_structure": {"about": "Coordinations are Hoppe's effective ones, with their weighted bond lengths. An anion's charge is Bader's, with its hydrogens'. A face's anions are those down to 1.2 Å under its outer layer of cations.", "space_group_within_0.05_A": "P1", "its_cut_leaves_two_like_faces": false, "the_crystal": {"coordination": 4.0, "bond_A": 1.888, "bader_charge_e": 2.42, "anions": ["8 N on 4 cations at 1.89 Å, -2.42 e"]}, "layers_of_cations_from_the_top": {"coordination": [3.8, 4.0, 4.0, 4.0, 4.0, 3.9], "bond_A": [1.855, 1.892, 1.89, 1.89, 1.89, 1.876], "bader_charge_e": [2.44, 2.41, 2.41, 2.41, 2.41, 2.41]}, "spacings_between_them_A": [2.494, 2.497, 2.497, 2.496, 2.499], "their_changes_from_the_crystal's_percent": [0.4, 0.5, 0.5, 0.5, 0.6], "each_face's_anions_and_any_foreign_ones_inside": {"top": ["2 F on 1 cation at 1.66 Å, -0.86 e", "1 F on 2 cations at 1.91 Å, -0.89 e", "4 N on 4 cations at 1.90 Å, -2.39 e"], "bottom": ["1 N on 3 cations at 1.81 Å, -2.36 e", "3 NH on 3 cations at 1.90 Å, -1.63 e"]}, "cell_A": [[6.203, 0.0, 0.0], [3.102, 5.372, 0.0], [0.0, 0.0, 29.8]], "fractional_positions": {"F": "0.1936 0.6046 0.7654; 0.6584 0.6782 0.7616; 0.9490 0.1005 0.7486", "Al": "0.1692 0.6594 0.7105; 0.1424 0.1634 0.7062; 0.6928 0.1633 0.7061; 0.6594 0.6792 0.7058; 0.3346 0.3294 0.6257; 0.3301 0.8344 0.6237; 0.8339 0.8344 0.6237; 0.8282 0.3422 0.6208; 0.1663 0.6663 0.5401; 0.1661 0.1684 0.5398; 0.6641 0.1685 0.5397; 0.6634 0.6716 0.5391; 0.8323 0.8357 0.4561; 0.8324 0.3352 0.4560; 0.3305 0.8365 0.4558; 0.3313 0.3352 0.4557; 0.6640 0.6683 0.3725; 0.6641 0.1711 0.3725; 0.1669 0.6683 0.3724; 0.1648 0.1693 0.3711; 0.8314 0.8362 0.2891; 0.8438 0.3300 0.2880; 0.3253 0.3299 0.2880; 0.3253 0.8487 0.2880", "N": "0.3419 0.3148 0.6910; 0.3257 0.8337 0.6868; 0.8385 0.8338 0.6868; 0.8213 0.3559 0.6823; 0.1681 0.6624 0.6035; 0.1657 0.1683 0.6029; 0.6645 0.1684 0.6029; 0.6613 0.6757 0.6018; 0.8316 0.3359 0.5193; 0.8331 0.8355 0.5190; 0.3300 0.8357 0.5189; 0.3319 0.3347 0.5188; 0.6651 0.6694 0.4355; 0.6654 0.1687 0.4354; 0.1648 0.6689 0.4353; 0.1647 0.1691 0.4347; 0.8286 0.3375 0.3514; 0.3332 0.8331 0.3514; 0.3331 0.3372 0.3514; 0.8315 0.8359 0.3514; 0.1647 0.1696 0.2696; 0.1651 0.6694 0.2690; 0.6647 0.1698 0.2689; 0.6646 0.6694 0.2689", "H": "0.1626 0.6705 0.2346; 0.6661 0.1672 0.2346; 0.6660 0.6705 0.2346"}}, "notes_on_the_results": {"doubts": ["The bare film that its change counts from is only metastable, 0.69 J/m² over one that has left the phase, in r²SCAN+rVV10."]}, "run_times": ["a crystal's r²SCAN+rVV10 relaxation in VASP, with steps from PET-MAD (4 atoms): 162 s on 8 vCPUs (AMD EPYC).", "a search of the faces with the learned potential PET-MAD, 5 runs (12 to 54 atoms): 171 to 740 s each on 16 vCPUs (AMD EPYC, Intel Xeon).", "a film's r²SCAN+rVV10 relaxation in VASP, with steps from PET-MAD, 2 runs (54 atoms): 1,252 to 1,447 s each on 16 vCPUs (AMD EPYC).", "relaxations with the learned potential PET-MAD, 4 runs (54 atoms): 30 to 36 s each on 8 vCPUs (AMD EPYC, Intel Xeon).", "a film's single points in VASP, in r²SCAN+rVV10, r²SCAN, PBEsol and the LDA, with Bader's charges by critic2 (54 atoms): 932 s on 16 vCPUs (AMD EPYC).", "a film's one-shot HSE06 single point in VASP, after one in r²SCAN+rVV10 (54 atoms): 424 s on 16 vCPUs (AMD EPYC).", "a film's HSE06 single point in VASP, after one in r²SCAN+rVV10 (54 atoms): 1,738 s on 32 vCPUs (AMD EPYC).", "a crystal's single points in VASP, in r²SCAN+rVV10, r²SCAN, PBEsol and the LDA, with Bader's charges by critic2, 3 runs (4 to 16 atoms): 78 to 229 s each on 8 vCPUs (AMD EPYC).", "a crystal's one-shot HSE06 single point in VASP, after one in r²SCAN+rVV10, 2 runs (4 to 16 atoms): 73 to 93 s each on 8 vCPUs (AMD EPYC).", "a crystal's HSE06 single point in VASP, after one in r²SCAN+rVV10 (16 atoms): 180 s on 32 vCPUs (AMD EPYC).", "a crystal's HSE06 single point in VASP, after one in r²SCAN+rVV10 (4 atoms): 232 s on 16 vCPUs (AMD EPYC).", "a film's r²SCAN+rVV10 relaxation in VASP, with steps from PET-MAD, 2 runs (12 atoms): 295 to 1,958 s each on 8 vCPUs (AMD EPYC).", "a film's single points in VASP, in r²SCAN+rVV10, r²SCAN, PBEsol and the LDA, with Bader's charges by critic2 (12 atoms): 979 s on 8 vCPUs (AMD EPYC).", "a film's r²SCAN+rVV10 single point in VASP, as a triplet (12 atoms): 852 s on 8 vCPUs (AMD EPYC).", "a molecule's r²SCAN+rVV10 relaxation in VASP, and its single points in the other functionals (2 atoms): 496 s on 16 vCPUs (AMD EPYC)."]}